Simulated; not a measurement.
{"formula": "IrCuSn2", "space_group": "P-3m1", "property": "orbital make-up of the electronic states", "method": {"name": "r²SCAN, with Löwdin's projections of the states", "program": "our DFT code", "known_error": "In our tests on 61 crystals, our DFT code and VASP agreed within 0.05 eV on a centre and 1 point on a share nine times in ten, but another choice of orbitals often changes a share by 10 to 60% of itself, and typically moves a centre by 0.1 eV, or by 0.3 for an early metal's d and 0.7 for a metal's p."}, "notes": ["Our DFT code projects the states on free atoms' orbitals, made orthogonal by Löwdin's method, and our own script averages over energy, so counts and shares are approximate.", "A shell's centre is the mean energy of the middle 80% of its filled states, over all its element's atoms, and its marks are the means around their 10% and 90% points. Its count includes its share of the bonds, so a formally empty shell has one too.", "Energies are from the Fermi level, and states are counted down to −12 eV, or −17 for Sn 5s and Sn 5p. A shell may have gaps between its marks, so its centre is a mean and needn't be a level. Weight in a distant band can pull a mark far out, and the centre too.", "Densities of states are of both spins, and are converged to about 5%, except beside narrow peaks and in dips. Those at the Fermi level are averaged over about 0.1 eV, so beside a steep edge they take in its tail.", "The rest of the states lies in shells that aren't named, such as most elements' outer s, or in no orbital, as between the atoms. Most metals' empty p shells aren't projected on, so their neighbours' counts and shares take in part of that weight.", "These states are calculated without spin–orbit coupling, which would split Ir 5d and Sn 5p."], "values": {"filled_shells": {"Ir 5d": {"electrons_per_atom": 8.2, "centre_eV": -2.78, "lower_mark_eV": -5.1, "upper_mark_eV": -1.2}, "Cu 3d": {"electrons_per_atom": 9.7, "centre_eV": -3.43, "lower_mark_eV": -4.4, "upper_mark_eV": -2.3}, "Sn 5s": {"electrons_per_atom": 1.5, "centre_eV": -7.49, "lower_mark_eV": -9.9, "upper_mark_eV": -2.4}, "Sn 5p": {"electrons_per_atom": 2.6, "centre_eV": -3.46, "lower_mark_eV": -7.1, "upper_mark_eV": -0.6}}, "states_at_the_fermi_level_per_eV_per_atom": 0.42, "mean_states_per_eV_per_atom_in_ranges_from_the_fermi_level": {"−1.5 to 0 eV": 0.48, "−0.3 to 0 eV": 0.46, "0 to 0.3 eV": 0.4, "0 to 1.5 eV": 0.37}, "shares_at_the_fermi_level_percent": {"Sn 5p": 50, "Ir 5d": 29, "Cu 3d": 8, "Sn 5s": 6, "the rest": 7}, "states_at_the_fermi_level_per_eV_per_atom_of_its_element": {"Ir 5d": 0.48, "Cu 3d": 0.13, "Sn 5s": 0.055, "Sn 5p": 0.43}}, "structure": {"cell": {"a": 4.113, "c": 5.24}, "sites": [["Ir", "1a", 0, 0, 0], ["Cu", "1b", 0, 0, 0.5], ["Sn", "2d", "1/3", "2/3", 0.2411]], "relaxed_in": "r²SCAN", "starting_structure": "a calculated one from the Open Quantum Materials Database"}, "ground_state": {"method": "r²SCAN", "program": "our DFT code", "energy_above_hull_meV_per_atom": 74, "magnetic_order": "none"}, "notes_on_the_results": {"notes": ["Within 1.5 eV of the Fermi level the density of states, per eV and atom and averaged over about 0.1 eV, is highest (0.68) at −1.20 eV. Within 1.5 eV of the Fermi level it is lowest (0.35) at +0.80 eV."]}, "run_times": {"this_property": ["Our DFT code, r²SCAN single point with density of states (4 atoms, 700 k-points, 4,212-point k-mesh for the density of states): 25 s on 4 vCPUs (AMD EPYC)."]}}